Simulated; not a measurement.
{"formula": "Pd3PtAg3", "space_group": "R-3", "property": "plasma frequency and Fermi velocity", "method": {"name": "r²SCAN", "program": "The DFT code and BoltzTraP2 26.3.1", "known_error": "In our tests on 28 metals, its plasma frequencies missed the measured ones by 13% in the median and were mostly too high, most of all in the magnets Fe and FeSn, at 1.7 and 2.6 times the measured."}, "notes": ["BoltzTraP2 interpolated the bands from 1551 irreducible k-points. The sums over the Fermi surface are at 300 K, without spin–orbit coupling. The plasma frequency is Drude's, unscreened. All electrons are taken to have one mean free path λ, which isn't calculated. Correlations that make electrons heavier are left out."], "structure": {"cell": {"a": 7.461, "c": 13.835}, "sites": [["Pd", "18f", 0.0529, 0.238, 0.4161], ["Pt", "6c", 0, 0, 0.2546], ["Ag", "18f", 0.0459, 0.2382, 0.9152]], "relaxed_in": "r²SCAN", "starting_structure": "a calculated one from the Alexandria database"}, "values": {"plasma_frequency_eV": 3.26, "rms_fermi_velocity_1e5_m_per_s": 3.11, "resistivity_times_mean_free_path_1e-16_ohm_m2": 17.7, "lowest_plasma_frequency_eV": 3.02, "highest_plasma_frequency_eV": 3.68, "resistivity_times_mean_free_path_along_best_axis_1e-16_ohm_m2": 13.8, "resistivity_times_mean_free_path_along_worst_axis_1e-16_ohm_m2": 20.5}, "ground_state": {"method": "r²SCAN", "program": "dft", "energy_above_hull_meV_per_atom": 35, "magnetic_order": "none"}, "notes_on_the_results": {"notes": ["The plasma frequency is 3.02 eV in the ab plane and 3.68 along c, with a root mean square of 3.26. On their own k-mesh, these sums have 0.67 states per eV and atom at the Fermi level.", "The resistivity times λ is 20.5 × 10⁻¹⁶ Ω m² in the ab plane and 13.8 along c, with a harmonic mean of 17.7."]}, "run_times": {"this_property": ["r²SCAN single point with band energies, 9 runs (14 atoms, 243 k-points): from 18 s (bands at 70 k-points) to 1.7 min (bands at 522 k-points) on 16 vCPUs (Intel Xeon), summing to 7.6 min.", "BoltzTraP2, band interpolation and Boltzmann transport, 4 runs (14 atoms): from 9 s (9 bands, 70 irreducible k-points) to 20 s (10 bands, 1,551 irreducible k-points) on 4 vCPUs (Intel Xeon), summing to 52 s.", "Together these used 2.1 vCPU-hours."]}}